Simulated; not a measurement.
{"formula": "SrGaPuO5", "space_group": "C2/c", "property": "band gap", "method": {"name": "HSE06, without phonons or spin–orbit coupling", "program": "dft", "known_error": "We have no test on such magnets, and in our tests on four magnetic dioxides of actinides HSE06 missed the measured gap by 0.3 eV on average."}, "notes": ["The least direct gap is taken within one spin.", "Spin–orbit coupling, which is left out, splits a partly filled f shell, and may change this gap markedly.", "Coordinates of k are in the reciprocal axes of the conventional cell.", "The remaining notes are on the crystal's structure and ground state.", "A partly filled 5f shell has several states in r²SCAN, and a calculation can end in one that is up to 0.1 eV per atom above the lowest, with another gap and another ranking of the magnetic orders.", "r²SCAN puts the filled 5f levels of plutonium too high and the empty ones too low, so the real gap may be much wider than r²SCAN's, as it was by 1.5 to 2 eV in our tests of three dioxides.", "r²SCAN can choose the wrong magnetic order, or give one to a crystal that really has none."], "caution": "The crystal's structure or ground state is in some doubt; see the notes after the results.", "values": {"band_gap_eV": 2.67, "gap_type": "indirect", "valence_top_at": "zone-boundary point k = (0.5, 0.5, 0)", "conduction_bottom_at": "Γ", "least_direct_gap_eV": 2.71, "least_direct_gap_at": "Γ", "band_gap_with_spin_orbit_eV": null}, "structure": {"cell": {"a": 7.071, "b": 9.588, "c": 7.748, "beta": 113.41}, "sites": [["Sr", "4e", 0, 0.3365, 0.25], ["Ga", "4e", 0, 0.6847, 0.25], ["Pu", "4a", 0, 0, 0], ["O", "4e", 0, 0.0813, 0.25], ["O", "8f", 0.1067, 0.2064, 0.6136], ["O", "8f", 0.1858, 0.4402, 0.9144]], "relaxed_in": "r²SCAN", "starting_structure": "a calculated one from the Alexandria database"}, "ground_state": {"method": "r²SCAN", "program": "dft", "energy_above_hull_meV_per_atom": 60, "band_gap_eV": 1.11, "band_gap_with_spin_orbit_eV": 1.05, "magnetic_order": "ferromagnetic"}, "notes_on_the_results": {"notes": ["Both edges belong to the majority spin.", "HSE06 with spin–orbit coupling isn't set up here for magnets. The change that the coupling makes in r²SCAN would leave a gap of 2.62 eV, but what it does to this partly filled shell there needn't hold in HSE06.", "The remaining notes are on the crystal's structure and ground state.", "The ground state's moments on plutonium are the spins alone, without the orbital moments that spin–orbit coupling brings. The real moments on plutonium, and their order, may be quite different, or they may vanish."]}, "run_times": {"this_property": ["HSE06 single point with band energies, 2 runs (16 atoms, 30 k-points, bands at 4 k-points, spin-polarised): 9.2 to 52 min each on 16 vCPUs (Intel Xeon).", "PBEsol+U single point, 2 runs (16 atoms, 12 k-points, spin-polarised): 19 s to 1.9 min each on 4 vCPUs (Intel Xeon).", "PBEsol+U search for the lowest filling of the orbitals (16 atoms, 12 k-points, spin-polarised, light settings): 6.1 min on 4 vCPUs (Intel Xeon).", "Together these used 17 vCPU-hours."]}}